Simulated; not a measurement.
{"formula": "Ca10(PO4)6Se", "space_group": "P-3", "property": "Seebeck coefficient against doping and temperature", "of": {"carriers": "holes"}, "method": {"name": "Boltzmann equation at a constant relaxation time, on HSE06's bands with spin–orbit coupling, as our own script fitted them to its levels and r²SCAN's", "program": "The DFT code and BoltzTraP2 26.3.1", "known_error": "In our only tests with gaps over 1 eV in r²SCAN, on three oxides and TiCoSb, whose gaps reach 2.2 eV, it fell short of all 14 measured coefficients, typically by a third. Our checks add no k-points between the lines that a note describes, so a value can occasionally be off by several times what they show, above all where many bands cross near an edge, as in a supercell."}, "notes": ["Each mass is that of one parabolic band with as many holes and the same conductivity or Seebeck coefficient.", "The values without an axis are for grains of all orientations side by side.", "While one sign of carrier conducts, the coefficient depends on how the relaxation time changes with energy, and not on its length. The second set of values has scattering in proportion to the density of states, which in doped crystals missed measurements by more, nearly always falling short, and sometimes had the wrong sign.", "The highest power factor is sought among the dopings of 10¹⁷ to 10²¹ per cm³ that give the coefficient the carriers' own sign, and leave the Fermi level within 0.5 eV of the gap.", "Doping only moves the Fermi level in the static crystal's bands, which is crude at 10²¹ per cm³. Phonon drag and polarons are left out, and whether the crystal can be so doped or so heated isn't calculated.", "The remaining notes are on the crystal's structure and ground state.", "The gap in r²SCAN is typically 20 to 30% too narrow, by our tests."], "caution": "Some of these results are doubtful; see the notes after them.", "values": {"net_doping_per_cm3": [1e+18, 1e+19, 1e+20, 1e+21], "seebeck_coefficient_microvolt_per_K": {"300 K": [688, 489, 290, 73], "600 K": [715, 516, 316, 105], "900 K": [732, 534, 335, 127]}, "seebeck_coefficient_with_scattering_by_density_of_states_microvolt_per_K": {"300 K": [672, 474, 274, 59], "600 K": [707, 508, 309, 99], "900 K": [728, 529, 330, 123]}, "seebeck_coefficient_by_axis_microvolt_per_K": {"a": {"300 K": [686, 488, 288, 71], "600 K": [714, 515, 315, 105], "900 K": [732, 534, 334, 127]}, "c": {"300 K": [749, 551, 350, 124], "600 K": [738, 539, 339, 121], "900 K": [743, 544, 345, 133]}}, "conductivity_over_relaxation_time_1e18_per_ohm_m_s": {"300 K": [0.0015, 0.015, 0.14, 1.0], "600 K": [0.00073, 0.0073, 0.071, 0.54], "900 K": [0.00048, 0.0048, 0.047, 0.37]}, "conductivity_over_relaxation_time_by_axis_1e18_per_ohm_m_s": {"a": {"300 K": [0.0022, 0.022, 0.21, 1.4], "600 K": [0.0011, 0.011, 0.1, 0.77], "900 K": [0.00069, 0.0069, 0.067, 0.53]}, "c": {"300 K": [0.00013, 0.0013, 0.013, 0.13], "600 K": [8.9e-05, 0.00089, 0.0088, 0.075], "900 K": [6.3e-05, 0.00063, 0.0062, 0.052]}}, "fermi_level_below_the_valence_band_top_eV": {"300 K": [-0.18, -0.12, -0.06, 0.01], "600 K": [-0.39, -0.27, -0.15, -0.02], "900 K": [-0.61, -0.43, -0.25, -0.05]}, "conductivity_mass_in_electron_masses": {"300 K": [19, 19, 20, 28], "600 K": [38, 38, 40, 53], "900 K": [59, 59, 60, 76]}, "seebeck_mass_in_electron_masses": {"300 K": [4.5, 4.5, 4.3, 2.5], "600 K": [2.8, 2.8, 2.7, 1.9], "900 K": [2.1, 2.1, 2.1, 1.6]}, "highest_power_factor_over_relaxation_time_1e10_W_per_m_K2_s": {"300 K": 1.5, "600 K": 0.97, "900 K": 0.78}, "doping_at_that_power_factor_per_cm3": {"300 K": 3e+20, "600 K": 4e+20, "900 K": 4e+20}, "seebeck_coefficient_at_that_power_factor_microvolt_per_K": {"300 K": 200, "600 K": 204, "900 K": 206}, "gap_of_these_bands_eV": 4.88}, "structure": {"cell": {"a": 9.497, "c": 6.827}, "sites": [["Ca", "2d", "1/3", "2/3", 0.0124], ["Ca", "2d", "1/3", "2/3", 0.5204], ["Ca", "6g", 0.0128, 0.2626, 0.7496], ["P", "6g", 0.029, 0.4002, 0.2511], ["O", "6g", 0.0704, 0.3069, 0.4043], ["O", "6g", 0.0993, 0.3902, 0.0525], ["O", "6g", 0.1159, 0.5838, 0.302], ["O", "6g", 0.1569, 0.6734, 0.7551], ["Se", "1a", 0, 0, 0]], "relaxed_in": "r²SCAN", "starting_structure": "a measured one from the Crystallography Open Database"}, "ground_state": {"method": "r²SCAN", "program": "dft", "energy_above_hull_meV_per_atom": 0, "magnetic_order": "none"}, "notes_on_the_results": {"notes": ["The holes are so heavy that they may hop rather than move in bands, which the calculation assumes.", "The bands are r²SCAN's, corrected by a fit to HSE06's own levels at 33 k-points. Near the edges the fit misses a point that is left out of it by about 1 meV, on average.", "The bands have a gap of 4.88 eV, against a gap of 4.10 eV in r²SCAN with spin–orbit coupling.", "Within 0.3 eV of their top, the valence bands have maxima at A (one valley) and at Γ (one valley, 0.16 eV lower). Valleys with a barrier of under 15 meV between them count as one. Where two bands cross, the interpolation can make the crossing look like a valley.", "The sums count the calculated bands' states within 1.2 eV of the band edges, with BoltzTraP2's limit on the Fermi function's argument (fd._FD_XMAX) set to 60. For the second set, our script finds the mean squared velocity at each energy in bins of 0.005 meV, on up to eight randomly shifted k-meshes.", "BoltzTraP2 interpolated the bands from 324 k-points that symmetry leaves distinct, and misses further points near the edges by about 1 meV. The crystal's lattice planes lie up to 8.2 Å apart, so each k-point near a band edge was put on a line of 16 across the zone, at right angles to those planes. As a check, the sums were repeated with lines of half as many, with other random shifts. That changes the given tables of Seebeck coefficients and conductivities by 1% or less, with a coefficient's size taken as at least 86 μV/K and at most 500."]}, "run_times": {"this_property": ["r²SCAN+SOC single point with band energies, 4 runs (41 atoms, 24 k-points): from 25 s (bands at 3 k-points) to 95 s (bands at 34 k-points) on 16 vCPUs (AMD EPYC), summing to 4.4 min.", "Gaussian-process model of a hybrid's correction to the bands, 3 runs: 1 s each on 4 vCPUs (AMD EPYC), summing to 3 s.", "HSE06+SOC single point with band energies, 5 runs (41 atoms, 9 k-points, bands at 6 k-points, light settings): 2.8 to 3.6 min each on 32 vCPUs (AMD EPYC), summing to 15 min.", "r²SCAN+SOC single point with band energies, 5 runs (41 atoms, 24 k-points, bands at 55 k-points): 2.0 to 7.2 min each on 16 vCPUs (Intel Xeon), summing to 17 min.", "BoltzTraP2, band interpolation and Boltzmann transport, 2 runs (41 atoms, 4 bands): 8 s (324 irreducible k-points) and 8 s (108 irreducible k-points) on 4 vCPUs (AMD EPYC).", "BoltzTraP2, band interpolation and search for valleys (41 atoms, 4 bands, 55 irreducible k-points): 2 s on 4 vCPUs (AMD EPYC).", "Together these used 14 vCPU-hours."]}}